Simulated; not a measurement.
{"formula": "TlCoPuS3", "space_group": "P2_1/m", "property": "effective masses", "method": {"name": "r²SCAN without spin–orbit coupling or phonons, as the bare bands' conductivity masses, averaged over each edge's carriers at 300 K", "program": "The DFT code and BoltzTraP2 26.3.1", "known_error": "Our tests don't cover masses that fail their checks, or that are from a gap under 0.1 eV."}, "notes": ["Values are capped at 50 mₑ. A heavier mass is only rough, and the interpolation's noise can make it far too light.", "In reality an actinide's 5f bands are much changed by spin–orbit coupling and by correlation, which are left out, so the figures for any edge that is made of them are only a rough guide.", "The remaining notes are on the crystal's structure and ground state.", "A partly filled 5f shell has several states in r²SCAN, and a calculation can end in one that is up to 0.1 eV per atom above the lowest, with another gap and another ranking of the magnetic orders.", "r²SCAN puts the filled 5f levels of plutonium too high and the empty ones too low, so the real gap may be much wider than r²SCAN's.", "r²SCAN can choose the wrong magnetic order, or give one to a crystal that really has none."], "caution": "Some of these results are doubtful; see the notes after them.", "structure": {"cell": {"a": 8.779, "b": 4.002, "c": 9.102, "beta": 107.24}, "sites": [["Tl", "2e", 0.1929, 0.25, 0.2136], ["Co", "2e", 0.0857, 0.25, 0.5815], ["Pu", "2e", 0.6753, 0.25, 0.159], ["S", "2e", 0.1176, 0.25, 0.8486], ["S", "2e", 0.5425, 0.25, 0.8432], ["S", "2e", 0.8163, 0.25, 0.4742]], "relaxed_in": "r²SCAN", "starting_structure": "a calculated one from the Alexandria database"}, "values": {"electron_mass_mₑ": null, "hole_mass_mₑ": null}, "ground_state": {"method": "r²SCAN", "program": "dft", "energy_above_hull_meV_per_atom": 55, "magnetic_order": "antiferromagnetic"}, "notes_on_the_results": {"notes": ["Carrier masses, by BoltzTraP2 on the DFT code's bands in r²SCAN without spin–orbit coupling, whose gap is 0.08 eV. They are averaged over the carriers in all of a band edge's valleys at 300 K, with one relaxation time, and over magnetic domains. The figures in these notes are only a guide, and aren't given as values.", "Electrons: 2.04 mₑ along [101], 6.28 along b and 600 at 2° from [10−1], with a harmonic mean of 4.61. Their density-of-states mass, with all bands and valleys, is 5.83 mₑ. At the edge's own wavevector, the next band of its spin lies 0.36 eV higher. Among the states within 0.1 eV of the edge, that vertical distance falls to about 0.17 eV.", "Holes: 16.7 mₑ along b, 19.8 along [101] and 140 at 3° from [10−1], with a harmonic mean of 25.5. Their density-of-states mass, with all bands and valleys, is 10.4 mₑ. At the edge's own wavevector, the next band of its spin lies 0.39 eV lower. Among the states within 0.1 eV of the edge, that vertical distance falls to about 0.34 eV.", "The magnetic cell is twice as large as the crystal's primitive cell. That folds the bands, so the next band can be the same one, brought from another wavevector.", "With a gap under 0.1 eV the masses are unsure, since a slight error in the levels could close it, or change a light mass greatly.", "The remaining notes are on the crystal's structure and ground state.", "The ground state's moments on plutonium are the spins alone, without the orbital moments that spin–orbit coupling brings. The real moments on plutonium, and their order, may be quite different, or they may vanish.", "In its magnetic order, a distortion strains the crystal by up to 0.4% and shifts atoms by up to 0.02 Å, which is averaged out in the structure that is given."]}, "run_times": {"this_property": ["r²SCAN single point with band energies, 5 runs (24 atoms, 144 k-points, spin-polarised): from 5.7 min (bands at 53 k-points) to 13 min (bands at 320 k-points) on 16 vCPUs (Intel Xeon), summing to 45 min.", "BoltzTraP2, band interpolation and Boltzmann transport (24 atoms, 14 bands, 361 irreducible k-points): 5 s on 4 vCPUs (AMD EPYC).", "Together these used 12 vCPU-hours."]}}